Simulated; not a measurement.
{"material": "amorphous SiO₂/largely crystalline HfO₂ with an oxide layer of 75% Li and 25% V", "family": "dipole layers between amorphous silica and largely crystalline hafnia", "design": {"dopant": "V", "codopant": "Li", "share": 75}, "added_cations_1e14_per_cm2": {"Li": 5.44, "V": 1.81}, "method": "Learned potentials made this structure. NEP89 quenched the two films, and PET-MAD relaxed them, and then, with every mass set to 25 u, melted the middle of the stack at 5000 K, held it at 3200 K for 4.5 ps, cooled it to 1400 K in 9 ps and then to 100 K, and relaxed it. r²SCAN at 500 eV (PAW, Γ point, dipole correction) then relaxed it for up to 12 steps, towards 0.12 eV/Å. Atoms tagged 0 stayed where the potentials put them, and those tagged 2 moved as one body. The undoped stacks' and crystalline oxides' values were calculated beforehand in the DFT code, with the same PAW files. A threshold shift is the vacuum step of a blank, which is the same stack with a layer of HfO₂, less this stack's.", "check_against_measurements": "This method missed its check: for six elements, differences between mean shifts were 0.32 V off, where 0.25 was allowed and predicting no change gives 0.44. That supports a large change's direction, and not its size. The other quantities are unchecked. No measured shift was compared for Li. No measured shift was compared for V.", "limits": "There is no silicon channel, gate metal or fixed charge, and the layer was put at the interface by hand. The potentials have no explicit long-range electrostatics. PET-MAD's energies favour large dipoles more than r²SCAN's do, so it probably exaggerates differences between layers. The slab's free faces can set its gap. The melt's height is fixed by an assumed volume for each oxide, which the added thickness mostly repeats.", "note": "This is one small glass. Its step scatters from glass to glass by 0.6 to 1.2 V, depending on the layer, so only the mean of many is a prediction. A state's shares are as the DFT code divides it among the atoms, and another division would give other shares.", "zero_of_the_shifts": "The blank only adds HfO₂ to HfO₂, which should shift nothing, yet its vacuum step lies 0.26 ± 0.05 V from that of the stack with no layer, for an unknown cause. So the zero of these shifts is unsure by about that much, and those from the blank were mostly more negative than the measured ones.", "threshold_shift_of_all_cells_V": {"mean": -0.813, "standard_error": 0.087, "cells": 126, "mean_from_the_stack_with_no_layer": -0.547}, "r2SCAN": {"vacuum_step_hafnia_less_silica_eV": -0.542, "slab_gap_eV": 2.411, "highest_filled_state_shares": {"Si": 0.0, "O": 0.92, "Hf": 0.06, "Li": 0.02, "V": 0.0}, "lowest_empty_state_shares": {"Si": 0.01, "O": 0.26, "Hf": 0.0, "Li": 0.0, "V": 0.72}, "threshold_shift_V": -1.074, "largest_force_left_eV_per_angstrom": 0.102, "dopants": {"Li": {"effective_coordination_number": 3.54, "oxygen_bond_angstrom": 2.002, "share_of_its_oxygens_on_Si": 0.5, "share_of_its_oxygens_on_Hf": 0.6}, "V": {"effective_coordination_number": 3.76, "oxygen_bond_angstrom": 1.7, "share_of_its_oxygens_on_Si": 0.43, "share_of_its_oxygens_on_Hf": 0.29}}, "Si_O_Si_bridges": 44, "oxygens_on_one_Si": 9, "O_O_bonds": 0}, "structure_from_the_learned_potentials": {"cell_angstrom": [10.5, 10.5, 28.0], "elements": "Si O Si O O O O O O Si O O O O Si Si O Si O Si O O O O Si O Si Si O O Si O O Si Si Si O O O Si O Si O O O Si Si Si Si O O O O O O O O O O O Si Si O O Si O O Si O O O O Hf O O O O O O O O O O O Hf Hf Hf O Hf O O O O O Hf Hf O O Hf O Hf O O O Hf O O O O Hf Hf O O Hf O O O O Hf Hf O O Hf Hf O O Hf O O Hf O O O Hf Hf O O O Hf O Hf O Hf O O Li O O O Li Li O O Li Li O Li V O V", "tags": "1110101011001010111000011000011000001001101011011110011011100010000111001111212221121112122211122121222212112221222121112112111221111221122122221111111111111111", "positions_angstrom": [[9.757, 3.795, 13.488], [10.097, 0.907, 10.297], [0.524, 6.583, 13.256], [9.895, 1.526, 6.241], [3.003, 3.418, 12.496], [2.95, 8.216, 5.519], [9.623, 7.299, 13.574], [3.954, 6.67, 8.943], [8.322, 3.696, 12.723], [8.017, 10.034, 13.468], [7.539, 0.433, 5.472], [5.524, 9.154, 5.444], [9.46, 9.741, 12.433], [8.316, 4.594, 7.884], [8.954, 0.18, 11.221], [4.426, 3.384, 8.766], [4.996, 1.744, 12.555], [7.136, 4.976, 8.943], [1.627, 2.338, 10.636], [0.412, 2.685, 6.784], [1.203, 8.597, 7.43], [1.874, 0.763, 8.408], [1.94, 2.366, 6.367], [6.964, 6.519, 9.194], [8.049, 7.009, 13.535], [10.326, 4.081, 6.219], [7.068, 9.426, 5.914], [8.041, 10.284, 8.513], [0.317, 2.795, 8.412], [5.285, 8.709, 10.122], [1.739, 2.39, 12.246], [9.375, 7.399, 7.464], [2.1, 6.208, 7.013], [9.219, 7.242, 5.847], [4.06, 9.236, 6.173], [2.875, 1.327, 7.218], [0.323, 2.59, 13.06], [3.12, 4.274, 8.438], [8.546, 5.795, 5.522], [7.245, 4.573, 11.9], [2.724, 0.645, 17.348], [1.636, 7.568, 6.24], [1.219, 7.267, 11.956], [5.764, 4.244, 8.413], [7.5, 4.228, 10.355], [4.526, 3.179, 11.915], [8.265, 1.59, 6.349], [4.014, 8.289, 9.277], [1.36, 7.523, 10.401], [4.485, 2.935, 10.321], [7.853, 10.073, 10.088], [0.289, 7.352, 5.314], [3.415, 0.221, 6.174], [0.084, 5.055, 12.915], [2.58, 8.553, 10.021], [9.588, 9.929, 8.178], [7.492, 6.177, 12.2], [5.667, 4.276, 12.271], [7.759, 0.772, 12.223], [7.849, 1.303, 7.928], [10.303, 8.498, 8.227], [2.657, 5.803, 8.488], [1.541, 6.101, 9.618], [7.112, 9.356, 7.546], [8.732, 4.411, 6.34], [4.313, 8.902, 7.724], [8.168, 8.371, 5.312], [0.828, 1.625, 9.426], [8.617, 10.354, 14.952], [10.497, 8.17, 9.794], [4.19, 2.051, 7.864], [7.878, 3.098, 5.848], [4.42, 9.877, 17.203], [1.126, 0.045, 15.231], [0.992, 6.034, 19.058], [0.993, 8.55, 18.886], [0.962, 4.317, 22.687], [2.772, 3.548, 16.882], [4.464, 4.318, 22.687], [0.963, 9.566, 22.687], [9.715, 1.908, 20.678], [4.611, 0.719, 19.034], [0.846, 3.227, 18.508], [7.964, 9.565, 22.686], [8.099, 10.13, 16.962], [4.242, 4.861, 17.052], [6.184, 7.094, 18.558], [4.465, 9.566, 22.687], [2.654, 7.419, 18.624], [6.214, 9.883, 20.867], [6.212, 1.91, 20.678], [9.715, 9.883, 20.866], [4.844, 8.463, 15.833], [2.501, 8.721, 16.852], [3.174, 7.338, 15.354], [2.713, 8.416, 22.258], [4.46, 7.126, 22.625], [4.409, 5.788, 15.248], [9.715, 3.166, 22.26], [9.678, 5.765, 17.064], [4.464, 5.751, 21.157], [7.966, 4.317, 22.688], [7.966, 7.124, 22.628], [4.465, 1.876, 22.634], [9.856, 7.15, 18.54], [2.714, 4.635, 20.869], [2.206, 0.904, 12.746], [7.377, 8.481, 13.333], [9.715, 4.63, 20.865], [6.214, 3.166, 22.26], [9.715, 8.415, 22.258], [7.994, 0.707, 18.943], [0.964, 7.124, 22.631], [4.466, 0.504, 21.162], [2.708, 7.162, 20.673], [4.388, 5.931, 18.949], [0.965, 1.875, 22.633], [4.764, 3.23, 18.317], [8.181, 4.788, 16.388], [0.918, 10.009, 17.451], [2.716, 1.913, 20.679], [7.015, 8.583, 17.589], [9.723, 2.167, 18.588], [2.714, 3.168, 22.262], [0.843, 0.741, 19.071], [4.462, 8.472, 18.644], [2.721, 2.292, 18.435], [6.215, 4.634, 20.869], [6.215, 7.159, 20.675], [6.217, 1.9, 18.524], [8.011, 6.333, 19.096], [9.643, 8.811, 17.285], [8.023, 3.196, 17.81], [7.965, 0.501, 21.16], [0.964, 5.753, 21.157], [3.877, 0.723, 15.052], [6.33, 5.599, 17.116], [7.964, 1.874, 22.629], [0.966, 0.503, 21.16], [6.033, 2.666, 15.004], [7.966, 5.75, 21.158], [9.717, 7.159, 20.675], [6.214, 8.416, 22.257], [2.715, 9.887, 20.87], [2.671, 6.202, 17.029], [1.136, 4.808, 17.436], [1.536, 6.639, 14.463], [7.628, 6.141, 14.83], [2.88, 8.949, 13.885], [6.248, 7.931, 8.439], [5.984, 6.871, 15.496], [9.824, 0.932, 17.005], [9.38, 3.691, 15.056], [10.022, 1.215, 15.118], [5.922, 0.158, 11.438], [6.373, 0.058, 14.01], [6.579, 7.415, 10.796], [5.382, 1.377, 14.28], [6.17, 0.604, 16.929], [2.457, 10.499, 14.22]]}, "structure_after_r2SCAN": {"cell_angstrom": [10.5, 10.5, 28.0], "elements": "Si O Si O O O O O O Si O O O O Si Si O Si O Si O O O O Si O Si Si O O Si O O Si Si Si O O O Si O Si O O O Si Si Si Si O O O O O O O O O O O Si Si O O Si O O Si O O O O Hf O O O O O O O O O O O Hf Hf Hf O Hf O O O O O Hf Hf O O Hf O Hf O O O Hf O O O O Hf Hf O O Hf O O O O Hf Hf O O Hf Hf O O Hf O O Hf O O O Hf Hf O O O Hf O Hf O Hf O O Li O O O Li Li O O Li Li O Li V O V", "tags": "1110101011001010111000011000011000001001101011011110011011100010000111001111212221121112122211122121222212112221222121112112111221111221122122221111111111111111", "positions_angstrom": [[10.02, 3.74, 13.439], [10.19, 0.9, 10.267], [0.796, 6.526, 13.233], [9.895, 1.526, 6.241], [3.216, 3.311, 12.512], [2.95, 8.216, 5.519], [9.886, 7.235, 13.516], [3.954, 6.67, 8.943], [8.605, 3.657, 12.635], [8.246, 9.948, 13.406], [7.539, 0.433, 5.472], [5.524, 9.154, 5.444], [9.606, 9.616, 12.294], [8.316, 4.594, 7.884], [9.082, 0.148, 11.179], [4.426, 3.384, 8.766], [5.242, 1.641, 12.445], [7.15, 4.933, 8.961], [1.714, 2.383, 10.604], [0.412, 2.685, 6.784], [1.203, 8.597, 7.43], [1.874, 0.763, 8.408], [1.94, 2.366, 6.367], [6.982, 6.47, 9.255], [8.319, 6.927, 13.455], [10.326, 4.081, 6.219], [7.068, 9.426, 5.914], [8.041, 10.284, 8.513], [0.317, 2.795, 8.412], [5.339, 8.668, 10.098], [1.944, 2.312, 12.204], [9.375, 7.399, 7.464], [2.1, 6.208, 7.013], [9.219, 7.242, 5.847], [4.06, 9.236, 6.173], [2.875, 1.327, 7.218], [0.557, 2.49, 13.067], [3.12, 4.274, 8.438], [8.546, 5.795, 5.522], [7.451, 4.491, 11.874], [3.155, 0.613, 17.189], [1.636, 7.568, 6.24], [1.41, 7.249, 11.92], [5.764, 4.244, 8.413], [7.592, 4.133, 10.317], [4.727, 3.098, 11.895], [8.265, 1.59, 6.349], [4.044, 8.284, 9.268], [1.402, 7.54, 10.371], [4.564, 2.923, 10.304], [7.882, 10.101, 10.094], [0.289, 7.352, 5.314], [3.415, 0.221, 6.174], [0.394, 4.983, 12.895], [2.603, 8.577, 9.971], [9.588, 9.929, 8.178], [7.708, 6.096, 12.146], [5.877, 4.18, 12.272], [8.008, 0.789, 12.236], [7.849, 1.303, 7.928], [10.303, 8.498, 8.227], [2.657, 5.803, 8.488], [1.529, 6.111, 9.59], [7.112, 9.356, 7.546], [8.732, 4.411, 6.34], [4.313, 8.902, 7.724], [8.168, 8.371, 5.312], [0.885, 1.656, 9.423], [8.928, 10.287, 14.842], [10.516, 8.174, 9.794], [4.19, 2.051, 7.864], [7.878, 3.098, 5.848], [4.85, 9.836, 17.059], [1.479, -0.142, 15.058], [1.444, 6.029, 18.905], [1.443, 8.546, 18.747], [1.418, 4.337, 22.536], [3.218, 3.492, 16.713], [4.92, 4.338, 22.536], [1.42, 9.587, 22.537], [10.172, 1.928, 20.527], [5.033, 0.725, 18.888], [1.291, 3.218, 18.339], [8.42, 9.586, 22.536], [8.515, 10.11, 16.863], [4.66, 4.828, 16.89], [6.608, 7.077, 18.422], [4.921, 9.586, 22.536], [3.097, 7.4, 18.476], [6.671, 9.903, 20.717], [6.668, 1.93, 20.527], [10.171, 9.903, 20.716], [5.245, 8.409, 15.691], [2.931, 8.685, 16.708], [3.57, 7.293, 15.2], [3.169, 8.436, 22.107], [4.917, 7.146, 22.474], [4.796, 5.741, 15.064], [10.171, 3.186, 22.109], [10.131, 5.763, 16.911], [4.92, 5.771, 21.006], [8.422, 4.337, 22.537], [8.422, 7.144, 22.477], [4.922, 1.896, 22.483], [10.307, 7.138, 18.396], [3.17, 4.655, 20.718], [2.426, 0.792, 12.565], [7.614, 8.384, 13.288], [10.171, 4.65, 20.714], [6.67, 3.186, 22.11], [10.171, 8.435, 22.108], [8.436, 0.696, 18.79], [1.42, 7.144, 22.481], [4.922, 0.524, 21.011], [3.164, 7.182, 20.523], [4.818, 5.924, 18.807], [1.421, 1.896, 22.482], [5.211, 3.222, 18.17], [8.579, 4.798, 16.345], [1.351, 9.979, 17.307], [3.172, 1.934, 20.528], [7.42, 8.56, 17.435], [10.184, 2.152, 18.432], [3.17, 3.188, 22.111], [1.296, 0.745, 18.913], [4.903, 8.463, 18.51], [3.167, 2.253, 18.281], [6.672, 4.654, 20.718], [6.671, 7.179, 20.525], [6.651, 1.892, 18.381], [8.455, 6.31, 18.928], [10.059, 8.802, 17.179], [8.437, 3.183, 17.713], [8.422, 0.521, 21.009], [1.42, 5.773, 21.007], [4.139, 0.67, 14.872], [6.72, 5.585, 16.993], [8.42, 1.894, 22.479], [1.422, 0.523, 21.01], [6.276, 2.618, 14.869], [8.422, 5.77, 21.007], [10.174, 7.179, 20.525], [6.67, 8.436, 22.106], [3.171, 9.907, 20.719], [3.114, 6.169, 16.887], [1.576, 4.792, 17.263], [1.845, 6.629, 14.405], [7.956, 6.056, 14.752], [3.311, 8.85, 13.668], [6.307, 7.89, 8.476], [6.348, 6.829, 15.378], [10.27, 0.914, 16.839], [9.647, 3.652, 14.998], [10.395, 1.076, 14.93], [6.132, 0.056, 11.357], [6.631, -0.049, 13.929], [6.598, 7.34, 10.85], [5.669, 1.3, 14.172], [6.582, 0.592, 16.78], [2.785, 10.373, 14.019]]}, "run_times": ["melt and quench of 2 cells with the learned potential PET-MAD, 64 runs (160 atoms): 2,052 to 5,844 s each on 4 vCPUs (AMD EPYC, Intel Xeon).", "r²SCAN relaxation, 127 runs (160 atoms): 99 to 671 s each on 16 vCPUs (AMD EPYC, Intel Xeon).", "HSE06 single point, 4 runs (160 atoms): 463 to 882 s each on 16 vCPUs (AMD EPYC, Intel Xeon)."]}